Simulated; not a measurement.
{"formula": "Nb5Au2", "space_group": "I4/mmm", "property": "orbital make-up of the electronic states", "method": {"name": "r²SCAN, with Löwdin's projections of the states", "program": "our DFT code", "known_error": "In our tests on 61 crystals, our DFT code and VASP agreed within 0.05 eV on a centre and 1 point on a share nine times in ten, but another choice of orbitals often changes a share by 10 to 60% of itself, and typically moves a centre by 0.1 eV, or by 0.3 for an early metal's d and 0.7 for a metal's p."}, "notes": ["Our DFT code projects the states on free atoms' orbitals, made orthogonal by Löwdin's method, and our own script averages over energy, so counts and shares are approximate.", "A shell's centre is the mean energy of the middle 80% of its filled states, over all its element's atoms, and its marks are the means around their 10% and 90% points. Its count includes its share of the bonds, so a formally empty shell has one too.", "Energies are from the Fermi level, and states are counted down to −12 eV, or −17 for Nb 4d. A shell may have gaps between its marks, so its centre is a mean and needn't be a level. Weight in a distant band can pull a mark far out, and the centre too.", "Densities of states are of both spins, and are converged to about 5%, except beside narrow peaks and in dips. Those at the Fermi level are averaged over about 0.1 eV, so beside a steep edge they take in its tail.", "The rest of the states lies in shells that aren't named, such as most elements' outer s, or in no orbital, as between the atoms. Most metals' empty p shells aren't projected on, so their neighbours' counts and shares take in part of that weight.", "These states are calculated without spin–orbit coupling, which would split Au 5d."], "values": {"filled_shells": {"Nb 4d": {"electrons_per_atom": 4.2, "centre_eV": -1.79, "lower_mark_eV": -4.1, "upper_mark_eV": -0.4}, "Au 5d": {"electrons_per_atom": 9.6, "centre_eV": -5.18, "lower_mark_eV": -6.6, "upper_mark_eV": -3.3}}, "states_at_the_fermi_level_per_eV_per_atom": 0.92, "mean_states_per_eV_per_atom_in_ranges_from_the_fermi_level": {"−1.5 to 0 eV": 1.09, "−0.3 to 0 eV": 0.97, "0 to 0.3 eV": 0.88, "0 to 1.5 eV": 0.67}, "shares_at_the_fermi_level_percent": {"Nb 4d": 79, "Au 5d": 4, "the rest": 17}, "states_at_the_fermi_level_per_eV_per_atom_of_its_element": {"Nb 4d": 1.01, "Au 5d": 0.14}}, "structure": {"cell": {"a": 3.375, "c": 21.953}, "sites": [["Nb", "2a", 0, 0, 0], ["Nb", "4e", 0, 0, 0.1443], ["Nb", "4e", 0, 0, 0.4254], ["Au", "4e", 0, 0, 0.2859]], "relaxed_in": "r²SCAN", "starting_structure": "a calculated one from the Alexandria database"}, "ground_state": {"method": "r²SCAN", "program": "our DFT code", "energy_above_hull_meV_per_atom": 32, "magnetic_order": "none"}, "notes_on_the_results": {"notes": ["Within 1.5 eV of the Fermi level the density of states, per eV and atom and averaged over about 0.1 eV, is highest (1.36) at −1.30 eV. It stays above half of that from −2.58 to +0.38 eV. Within 1.5 eV of the Fermi level it is lowest (0.41) at +0.65 eV."]}, "run_times": {"this_property": ["Our DFT code, r²SCAN single point with density of states (7 atoms, 11×11×11 k-mesh, 20×20×20 k-mesh for the density of states): 16 s on 16 vCPUs (AMD EPYC)."]}}